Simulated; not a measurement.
{"formula": "Al2O3", "crystal": "Al2O3", "space_group": "R-3c", "property": "how much a point defect lowers the lattice thermal conductivity", "of": {"defect": "Pd on Al's site", "site": "12c (0, 0, 0.1482)", "charge": 1, "unpaired_electrons": 0, "guest's_distance_from_that_site_in_r²SCAN_Å": 0.07, "masses_amu": {"Pd": 106.4, "Al": 27.0}, "1e20_per_cm3_as_percent_of_the_atoms": 0.085}, "series": ["Defects on Al's site in Al2O3, at a charge of +1, as scatterers of heat", "Pd on Al's site in Al2O3, at each charge, as a scatterer of heat", "Pd on Al's site in different crystals, at a charge of +1, as a scatterer of heat"], "method": {"programs": "VASP 6.6.1 for the forces, phono3py 4.13 for three-phonon scattering and the Boltzmann equation, FourPhonon 1.3 for four-phonon scattering, and our own scripts for the sum over the three lowest branches, isotope scattering (by Tamura's formula), relaxations, force constants and T-matrix", "steps": ["The defect's spin and starting structure were taken from a separate search of ours in VASP, among several structures.", "It was relaxed in r²SCAN in supercells of 80 and 160 sites, and from r²SCAN's structure in HSE06 and in PBEsol in 80, each at that method's own lattice constants, in a uniform background charge. Its distances and stretching constants are given for the large supercell in r²SCAN, and for the small one in the other two.", "In each of those, force constants were calculated for the guest and its first neighbours, and for any far-moved or spin-bearing atoms and their neighbours, by moves of ±0.02 Å, with symmetry used for equivalent atoms. In r²SCAN's small supercell that was done for the nearest 11 atoms, out to about the second neighbours, and every method takes the outer ones' part from there. HSE06 and PBEsol take the change from the small supercell to the large one from r²SCAN. Further out, to about 8 Å, the change in the force constants comes from the defect's strain and the pure crystal's third-order constants.", "Each phonon's rate of scattering is the T-matrix's, which holds to all orders for one defect in an endless crystal (after Mingo and others, 2010). It's averaged over the defect's orientations, multiplied by the concentration, and added to the phonon's other rates. A rate that is given for a frequency is a weighted mean over the phonons within about 12% of it, each scaled to it as the fourth power (or within about 20% and as the square, for the pure crystal's). So near a sharp resonance it can be far from the rate at that very frequency. Mass and bonds interfere, so their separate parts don't add up to the whole. A resonance here is a frequency at which one scattering channel's phase shift rises through an odd multiple of π/2, where that channel scatters as strongly as it can. It may be sharp or very broad, and is counted only if the shift goes on by at least 0.1π before it falls back. The shifts are found with the crystal's spectrum smoothed over about 0.2% of its highest frequency, so a resonance that needs a sharper feature of that spectrum, such as a flat band's edge, isn't counted. In 200 tests on coarser grids of frequencies and wavevectors, 96% gave the same result within 3%. In the others the lowest resonance moved by up to 60%, or was found on only one grid.", "The pure crystal was relaxed in each method, at 0 K and with no thermal expansion. HSE06's was relaxed in r²SCAN with the hybrid's change in the forces and stress added, as found in a supercell of 80 atoms.", "Its harmonic force constants come from moving each atom by ±0.02 Å, in r²SCAN in a supercell of 160 atoms. HSE06's and PBEsol's are those, plus the method's own difference from r²SCAN in 80 atoms. Each supercell has one k-point, away from Γ, and a cutoff of 420 eV. The dipoles' long-range part has VASP's Born charges in PBEsol, and the electronic permittivity in r²SCAN from our DFT code. It's multiplied by 1.01 in HSE06 and 0.92 in PBEsol, as fitted to their distant force constants.", "Its third- and fourth-order constants were fitted to the forces in small, randomly shaken supercells, in r²SCAN and in PBEsol. HSE06 has no fit of its own. It takes r²SCAN's, with the third order multiplied by 0.99, the ratio of the two methods' cubic forces in one shaken supercell.", "The conductivity is the lattice's alone, with three-phonon, four-phonon and natural isotope scattering, and is a mean over directions unless one is named. Relaxation times were summed over a mesh of 2,535 wavevectors, except in the three lowest branches, which our own script summed over 6,000 distinct ones that crowd towards Γ. There the three- and four-phonon rates are interpolated, with the three-phonon ones near Γ calculated on meshes two and four times as fine. For longer waves than were calculated, both are taken to fall as the square of the frequency. What the full solution of the Boltzmann equation adds to the relaxation times' result was taken from a mesh of 441 wavevectors, and the tunnelling between branches was added."], "known_error": "This method missed our pass mark against measurements at 300 K. For 11 impurities that give few free carriers, r²SCAN's added thermal resistivity is typically off by a factor of 1.6, either way, where the mark was 1.5. The worst three are off by 2.5 to 3, and the conductivity itself typically by 22%. Of 21 pairs of their samples that differ clearly, 15 are in the right order. A twelfth impurity gave no result. No oxide is in that check. It's much worse for dopants that give free carriers. For five in Si, 3C-SiC and GaN, the measured added resistivity is typically four times r²SCAN's, and can be far more, probably because the carriers' own scattering is left out. So these values aren't those of a crystal with that many free carriers. The change in the force constants is cut off beyond the nearest atoms, in every method alike. Against r²SCAN's own forces for a frozen sound wave, on ten dopants, that put the bonds' part of the scattering off by about 10% in the middle of the acoustic band, and by a typical factor of 1.5 (2.7 at worst) at the lowest frequencies tested, either way. Against published calculations of 12 defects, r²SCAN's added resistivity is within 40% for nine. For three shallow dopants it's about two to four times smaller than theirs, which we haven't explained."}, "results": {"r²SCAN": {"mean_conductivity_at_300_K_without_free_carriers_W_per_m_K": {"pure": 38.8, "1e17 per cm³": 38.8, "1e18 per cm³": 38.7, "1e19 per cm³": 37.6, "1e20 per cm³": 30.6, "1e21 per cm³": 16.3}, "defects_per_cm3_that_lower_it_by": {"a tenth": 3.6e+19, "half": 6e+20}, "with_1e20_defects_per_cm3": {"fall_at_300_K_percent": 21, "added_thermal_resistivity_at_300_K_m_K_per_kW": 6.9, "conductivity_at_300_K_with_part_of_the_scattering_W_per_m_K": {"the change of mass alone": 30.5, "the change of the bonds alone": 36.3}, "other_conductivities_W_per_m_K": {"across c, at 300 K": {"pure": 38.9, "with_defects": 30.9}, "along c, at 300 K": {"pure": 38.7, "with_defects": 30.1}, "at 200 K": {"pure": 76.0, "with_defects": 51.2}, "at 400 K": {"pure": 26.5, "with_defects": 22.5}, "at 600 K": {"pure": 16.7, "with_defects": 15.1}, "with boundaries that limit free paths to 20 nm, at 300 K": {"pure": 13.3, "with_defects": 11.4}, "with boundaries that limit free paths to 100 nm, at 300 K": {"pure": 22.5, "with_defects": 17.7}, "with boundaries that limit free paths to 1000 nm, at 300 K": {"pure": 32.2, "with_defects": 24.7}}, "below_which_half_of_the_heat_is_carried_by_relaxation_times_at_300_K": {"frequency_THz": {"pure": 5.1}, "free_path_nm": {"pure": 53}}, "mean_scattering_rates_of_phonons_at_300_K_per_ns": {"2 THz": {"by_the_defects": 0.9, "by_their_mass_alone": 0.8, "by_their_bonds_alone": 0.2, "in_the_pure_crystal": 33}, "3 THz": {"by_the_defects": 5.6, "by_their_mass_alone": 6.5, "by_their_bonds_alone": 1.1, "in_the_pure_crystal": 75}, "4 THz": {"by_the_defects": 24, "by_their_mass_alone": 50, "by_their_bonds_alone": 3.4, "in_the_pure_crystal": 130}, "6 THz": {"by_the_defects": 170, "by_their_mass_alone": 190, "by_their_bonds_alone": 16, "in_the_pure_crystal": 260}, "8 THz": {"by_the_defects": 110, "by_their_mass_alone": 81, "by_their_bonds_alone": 34, "in_the_pure_crystal": 360}, "12 THz": {"by_the_defects": 110, "by_their_mass_alone": 42, "by_their_bonds_alone": 87, "in_the_pure_crystal": 350}}}, "lowest_resonance": {"frequency_THz": 9.0}, "the_guest's_neighbours": [{"to": "3 O", "distance_Å": 1.98, "stretching_constant_eV_per_Å2": 14.0}, {"to": "3 O", "distance_Å": 1.99, "stretching_constant_eV_per_Å2": 12.4}], "Al's_neighbours_in_the_pure_crystal": [{"to": "3 O", "distance_Å": 1.85, "stretching_constant_eV_per_Å2": 6.7}, {"to": "3 O", "distance_Å": 1.97, "stretching_constant_eV_per_Å2": 1.5}], "principal_stiffnesses_against_moving_that_atom_alone_eV_per_Å2": {"Pd": [43.5, 46.9, 46.9], "Al in the pure crystal": [20.3, 23.0, 23.0]}}, "HSE06": {"mean_conductivity_at_300_K_without_free_carriers_W_per_m_K": {"pure": 36.7, "1e17 per cm³": 36.7, "1e18 per cm³": 36.6, "1e19 per cm³": 35.6, "1e20 per cm³": 29.5, "1e21 per cm³": 15.9}, "defects_per_cm3_that_lower_it_by": {"a tenth": 4.1e+19, "half": 6.6e+20}, "with_1e20_defects_per_cm3": {"fall_at_300_K_percent": 20, "added_thermal_resistivity_at_300_K_m_K_per_kW": 6.7, "conductivity_at_300_K_with_part_of_the_scattering_W_per_m_K": {"the change of mass alone": 29.1, "the change of the bonds alone": 34.4}, "other_conductivities_W_per_m_K": {"across c, at 300 K": {"pure": 36.7, "with_defects": 29.7}, "along c, at 300 K": {"pure": 36.6, "with_defects": 29.0}, "at 200 K": {"pure": 71.3, "with_defects": 49.3}, "at 400 K": {"pure": 25.2, "with_defects": 21.6}, "at 600 K": {"pure": 15.9, "with_defects": 14.5}, "with boundaries that limit free paths to 20 nm, at 300 K": {"pure": 12.9, "with_defects": 11.1}, "with boundaries that limit free paths to 100 nm, at 300 K": {"pure": 21.5, "with_defects": 17.2}, "with boundaries that limit free paths to 1000 nm, at 300 K": {"pure": 30.5, "with_defects": 23.9}}, "below_which_half_of_the_heat_is_carried_by_relaxation_times_at_300_K": {"frequency_THz": {"pure": 5.1}, "free_path_nm": {"pure": 51}}, "mean_scattering_rates_of_phonons_at_300_K_per_ns": {"2 THz": {"by_the_defects": 0.93, "by_their_mass_alone": 0.84, "by_their_bonds_alone": 0.21, "in_the_pure_crystal": 35}, "3 THz": {"by_the_defects": 5.7, "by_their_mass_alone": 6.9, "by_their_bonds_alone": 1.1, "in_the_pure_crystal": 80}, "4 THz": {"by_the_defects": 24, "by_their_mass_alone": 54, "by_their_bonds_alone": 3.6, "in_the_pure_crystal": 140}, "6 THz": {"by_the_defects": 160, "by_their_mass_alone": 170, "by_their_bonds_alone": 17, "in_the_pure_crystal": 280}, "8 THz": {"by_the_defects": 110, "by_their_mass_alone": 78, "by_their_bonds_alone": 34, "in_the_pure_crystal": 380}, "12 THz": {"by_the_defects": 100, "by_their_mass_alone": 41, "by_their_bonds_alone": 87, "in_the_pure_crystal": 380}}}, "lowest_resonance": {"frequency_THz": 8.9}, "the_guest's_neighbours": [{"to": "3 O", "distance_Å": 1.96, "stretching_constant_eV_per_Å2": 14.2}, {"to": "3 O", "distance_Å": 1.97, "stretching_constant_eV_per_Å2": 13.1}], "Al's_neighbours_in_the_pure_crystal": [{"to": "3 O", "distance_Å": 1.85, "stretching_constant_eV_per_Å2": 6.4}, {"to": "3 O", "distance_Å": 1.97, "stretching_constant_eV_per_Å2": 1.4}], "principal_stiffnesses_against_moving_that_atom_alone_eV_per_Å2": {"Pd": [46.7, 49.6, 49.6], "Al in the pure crystal": [19.9, 22.7, 22.7]}}, "PBEsol": {"mean_conductivity_at_300_K_without_free_carriers_W_per_m_K": {"pure": 35.9, "1e17 per cm³": 35.9, "1e18 per cm³": 35.8, "1e19 per cm³": 34.8, "1e20 per cm³": 28.6, "1e21 per cm³": 15.4}, "defects_per_cm3_that_lower_it_by": {"a tenth": 3.9e+19, "half": 6.3e+20}, "with_1e20_defects_per_cm3": {"fall_at_300_K_percent": 20, "added_thermal_resistivity_at_300_K_m_K_per_kW": 7.1, "conductivity_at_300_K_with_part_of_the_scattering_W_per_m_K": {"the change of mass alone": 28.4, "the change of the bonds alone": 33.7}, "other_conductivities_W_per_m_K": {"across c, at 300 K": {"pure": 36.1, "with_defects": 29.0}, "along c, at 300 K": {"pure": 35.5, "with_defects": 27.9}, "at 200 K": {"pure": 69.5, "with_defects": 47.6}, "at 400 K": {"pure": 24.7, "with_defects": 21.1}, "at 600 K": {"pure": 15.6, "with_defects": 14.2}, "with boundaries that limit free paths to 20 nm, at 300 K": {"pure": 12.7, "with_defects": 10.9}, "with boundaries that limit free paths to 100 nm, at 300 K": {"pure": 21.2, "with_defects": 16.8}, "with boundaries that limit free paths to 1000 nm, at 300 K": {"pure": 29.9, "with_defects": 23.3}}, "below_which_half_of_the_heat_is_carried_by_relaxation_times_at_300_K": {"frequency_THz": {"pure": 5.0}, "free_path_nm": {"pure": 49}}, "mean_scattering_rates_of_phonons_at_300_K_per_ns": {"2 THz": {"by_the_defects": 1.0, "by_their_mass_alone": 0.93, "by_their_bonds_alone": 0.22, "in_the_pure_crystal": 36}, "3 THz": {"by_the_defects": 6.5, "by_their_mass_alone": 8.0, "by_their_bonds_alone": 1.2, "in_the_pure_crystal": 81}, "4 THz": {"by_the_defects": 29, "by_their_mass_alone": 66, "by_their_bonds_alone": 3.7, "in_the_pure_crystal": 140}, "6 THz": {"by_the_defects": 160, "by_their_mass_alone": 140, "by_their_bonds_alone": 19, "in_the_pure_crystal": 280}, "8 THz": {"by_the_defects": 100, "by_their_mass_alone": 74, "by_their_bonds_alone": 34, "in_the_pure_crystal": 360}, "12 THz": {"by_the_defects": 99, "by_their_mass_alone": 38, "by_their_bonds_alone": 85, "in_the_pure_crystal": 380}}}, "lowest_resonance": {"frequency_THz": 8.6}, "the_guest's_neighbours": [{"to": "3 O", "distance_Å": 1.97, "stretching_constant_eV_per_Å2": 13.6}, {"to": "3 O", "distance_Å": 1.98, "stretching_constant_eV_per_Å2": 12.2}], "Al's_neighbours_in_the_pure_crystal": [{"to": "3 O", "distance_Å": 1.86, "stretching_constant_eV_per_Å2": 6.4}, {"to": "3 O", "distance_Å": 1.97, "stretching_constant_eV_per_Å2": 1.6}], "principal_stiffnesses_against_moving_that_atom_alone_eV_per_Å2": {"Pd": [42.3, 45.5, 45.5], "Al in the pure crystal": [19.0, 21.7, 21.7]}}}, "agreement": "At 300 K, 1e20 of these defects per cm³ lower the mean conductivity by 21% in r²SCAN, 20% in HSE06 and 20% in PBEsol. So the methods agree closely on the added resistivity, whose largest value is 1.06 times the smallest. Beside that of the Al that it replaces, the guest's mean stiffness is 108% higher in r²SCAN, 124% higher in HSE06 and 113% higher in PBEsol. In every method the change of mass alone scatters more than that of the bonds. The lowest resonance is at 9.0 THz in r²SCAN, 8.9 THz in HSE06 and 8.6 THz in PBEsol.", "structure": {"host": {"cell_in_Å": {"r²SCAN": {"a": 4.754, "c": 12.98}, "HSE06": {"a": 4.751, "c": 12.973}, "PBEsol": {"a": 4.773, "c": 13.008}}, "sites_in_r²SCAN": [["Al", "12c", 0.0, 0.0, 0.1482], ["O", "18e", 0.3063, 0.0, 0.25]], "starting_structure": "a measured one from the Crystallography Open Database"}, "the_guest's_place_in_r²SCAN_as_fractions_of_the_cell": [0.0, 0.0, 0.154], "nearby_atoms_in_r²SCAN_in_Å_from_the_guest_with_x_along_a_and_y_in_the_plane_of_a_and_b": [["Pd", 0.0, 0.0, 0.0], ["O", 0.96, 1.45, -0.93], ["O", -1.74, 0.11, -0.93], ["O", 0.78, -1.56, -0.93], ["O", 1.5, 0.04, 1.3], ["O", -0.78, 1.28, 1.3], ["O", -0.72, -1.32, 1.3], ["Al", 0.0, 0.0, 2.68], ["Al", -2.44, 1.39, 0.39], ["Al", 0.01, -2.81, 0.39], ["Al", 2.43, 1.41, 0.39]]}, "notes": {"on all the methods": ["These values are for this defect alone, spread at random, with no clusters or precipitates. The higher concentrations may be far more than the crystal can dissolve.", "A charged defect comes with free carriers or with other defects that balance its charge, and their own scattering is left out, as is any heat that carriers conduct. For a shallow dopant, the free carriers can scatter more than the dopant does.", "The charge's pull on the ions is included only within the supercell. In 16 tests in r²SCAN, carrying it on to 11 Å by Coulomb's law typically raised the added resistivity by about 10% (from −4 to +21%), so it's probably a little low here, unless other charges screen that pull. The rates at the lowest frequencies typically rose by half, and at most nearly threefold, while some others fell. In 56 more tests it moved the lowest resonance by over 10% in about a tenth, and at most by a factor of two.", "Spin–orbit coupling is left out.", "In r²SCAN, the added resistivity at 1e20 per cm³ changes by 0.31% without the finest mesh of wavevectors, by relaxation times, and by 3.9% if the second neighbours' own force constants come from the strain alone.", "One of the pure crystal's shear moduli can be found from its long waves in two ways, which elasticity requires to agree. As speeds of sound, they differ by 7% in r²SCAN, probably from errors in the supercell's most distant force constants. ", "The pure crystal's own force constants and scattering rates were calculated once beforehand, in 304 core-hours, which the runs below leave out.", "VASP prints its BRMIX warning once in a charged cell's first, rough run, since that starts from neutral atoms' density. That one is harmless."]}, "run_times": ["r²SCAN relaxation in VASP, 2 runs (80 to 160 atoms): 207 to 625 s each on 16 vCPUs (AMD EPYC).", "r²SCAN force constants in VASP, 3 runs (80 to 160 atoms): 987 to 1,861 s each on 16 vCPUs (AMD EPYC, Intel Xeon).", "the change in the force constants, and the supercell's stability, 4 runs: 1 to 2 s each on 4 vCPUs (AMD EPYC, Intel Xeon).", "the T-matrix, and the Boltzmann equation in phono3py, 3 runs: 168 to 247 s each on 16 vCPUs (AMD EPYC, Intel Xeon).", "the scattering's phase shifts, for any resonances, 3 runs: 52 to 82 s each on 16 vCPUs (AMD EPYC, Intel Xeon).", "HSE06 relaxation in VASP (80 atoms): 439 s on 16 vCPUs (Intel Xeon).", "HSE06 force constants in VASP (80 atoms): 1,912 s on 16 vCPUs (Intel Xeon).", "PBEsol relaxation in VASP (80 atoms): 78 s on 16 vCPUs (Intel Xeon).", "PBEsol force constants in VASP (80 atoms): 388 s on 16 vCPUs (Intel Xeon)."]}